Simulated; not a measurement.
{"formula": "BeO", "space_group": "P6_3mc", "property": "the elastic constants, and the bulk, shear and Young's moduli, in a hybrid", "method": {"name": "small strains in a hybrid, starting from the crystal as relaxed in PBE0", "program": "dft", "run_in": "PBE0", "as_run": ["The DFT code strained the relaxed crystal in PBE0. Its stresses are corrected for a coarse k-mesh by runs of r²SCAN."], "in_general": "The crystal is strained slightly along each independent direction, in the hybrid that relaxed it and its own magnetic order. Each cell's atoms are relaxed on a coarse k-mesh, and r²SCAN's change of stress on a fine one corrects for that, except in a magnetic or correlated insulator, or where a strain nearly closes r²SCAN's gap. The moduli are Hill's means at 0 K. The DFT code relaxes the crystal and each strained cell's atoms, and gives the stresses. Our own scripts combine them and fit the constants."}, "notes": ["The DFT code strained the relaxed crystal in PBE0. Its stresses are corrected for a coarse k-mesh by runs of r²SCAN."], "structure": {"cell": {"a": 2.686, "c": 4.36}, "sites": [["Be", "2b", "1/3", "2/3", 0], ["O", "2b", "1/3", "2/3", 0.3779]], "relaxed_in": "PBE0", "starting_structure": "a measured one from the Crystallography Open Database"}, "values": {"bulk_modulus_in_GPa": 228, "shear_modulus_in_GPa": 167, "Young's_modulus_in_GPa": 402}, "notes_on_the_results": {"notes": ["Elastic constants in GPa (atoms relaxed under strains of about 1%, x along a and y in the plane of a and b): C₁₁ = 464, C₁₂ = 128, C₁₃ = 91.5, C₃₃ = 502, C₄₄ = 149.", "A polycrystal, by Hill's mean: bulk modulus 228 GPa, shear modulus 167 GPa, Young's modulus 402 GPa, Poisson's ratio 0.21.", "Held at the hybrid's lattice and not its own, and with its atoms relaxed, r²SCAN gives a bulk modulus of 230 GPa and a shear modulus of 168 GPa."]}, "run_times": {"this_calculation": ["r²SCAN relaxation in a fixed cell for the elastic constants, 5 runs (4 atoms, 847 k-points): from 3 s (3 steps) to 9 s (4 steps) on 4 vCPUs (AMD EPYC), summing to 27 s.", "PBE0 relaxation in a fixed cell for the elastic constants, 4 runs (4 atoms, 144 k-points, 1 step): 2 to 4 s each on 16 vCPUs (AMD EPYC), summing to 13 s.", "r²SCAN single point for the elastic constants, 8 runs (4 atoms): from 1 s (144 k-points) to 3 s (847 k-points) on 4 vCPUs (AMD EPYC), summing to 13 s.", "Together these used 6.1 vCPU-minutes."]}}